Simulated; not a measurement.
{"formula": "VSbSe4", "space_group": "C2/m", "property": "electronic permittivity and Born charges", "method": {"name": "HSE06 perturbation theory, with the ions held, on the structure from r²SCAN+rVV10, in its magnetic order and averaged over that order's domains", "program": "dft", "known_error": "In our tests of HSE06 on 15 magnetic insulators, beside four in which it gave no value or didn't finish, the electronic permittivity was typically 6% from the measured one, and no crystal's mean error was much over 10%, except in two compounds of Eu, whose values were 20 and 51% too high, but no tested crystal was made of layers or chains."}, "notes": ["The indices and the reflectance, at normal incidence, hold well below the gap and above the vibrations, and the polarisability is by Clausius and Mossotti's relation. A single permittivity is a mean over directions, and the single index and the reflectance follow from the mean electronic permittivity. The principal indices are listed lowest first, and the birefringence is their spread.", "Tensors have x along a and y in the plane of a and b, and a Born tensor is that of the atom at its site's listed position, with a row for each direction of the field. An element's sites are numbered in the structure's order.", "The structure's stability wasn't tested in HSE06.", "The remaining notes are on the crystal's structure and ground state.", "The ground state's two gaps alone don't show whether spin–orbit coupling has inverted the bands.", "r²SCAN+rVV10 can choose the wrong magnetic order, or give one to a crystal that really has none."], "caution": "Some of these results are doubtful; see the notes after them.", "structure": {"cell": {"a": 12.345, "b": 3.654, "c": 6.561, "beta": 98.95}, "sites": [["V", "2a", 0, 0, 0], ["Sb", "2d", 0, 0.5, 0.5], ["Se", "4i", 0.1262, 0, 0.3465], ["Se", "4i", 0.3808, 0, 0.1223]], "relaxed_in": "r²SCAN+rVV10", "starting_structure": "a calculated one from the Alexandria database"}, "values": {"electronic_permittivity": 12.5, "refractive_index": 3.54, "principal_refractive_indices": [2.743, 3.841, 3.914], "birefringence": 1.171, "reflectance_below_the_gap": 0.313, "electronic_polarisability_Å3_per_formula_unit": 27.7, "electronic_permittivity_tensor": [[7.98, 0, -1.75], [0, 15.3, 0], [-1.75, 0, 14.3]], "born_charges_e": [{"site": "V", "mean": 2.44, "tensor": [[1.14, 0, -0.33], [0, 5.34, 0], [-0.54, 0, 0.83]]}, {"site": "Sb", "mean": 4.07, "tensor": [[1.63, 0, -0.72], [0, 5.54, 0], [-0.9, 0, 5.06]]}, {"site": "Se1", "mean": -1.5, "tensor": [[-0.47, 0, 0.25], [0, -2.21, 0], [0.28, 0, -1.83]]}, {"site": "Se2", "mean": -1.75, "tensor": [[-0.92, 0, 0.27], [0, -3.23, 0], [0.44, 0, -1.11]]}]}, "ground_state": {"method": "r²SCAN+rVV10", "program": "dft", "energy_above_hull_meV_per_atom": 14, "magnetic_order": "antiferromagnetic"}, "notes_on_the_results": {"notes": ["Those differ slightly, which adds to the error of any difference between the runs, and can by itself fail a check.", "The field's first k-mesh was too coarse, so HSE06's response is from a finer one.", "Light that passes straight through the layers has indices of 3.824 and 3.914, which differ by 0.090.", "Where the gap without exact exchange is narrow or closed, as it is here, HSE06's electronic permittivity can be far off.", "Spin–orbit coupling may invert the bands, and these values, which leave it out, could then be far off.", "The remaining notes are on the crystal's structure and ground state.", "Calculated moments can open a gap as narrow as this crystal's in one that is really a metal, as r²SCAN's do in TaSe₂, though a real gap may also be wider."]}, "run_times": {"this_property": ["HSE06 single point (12 atoms, 36 k-points, spin-polarised): 70 s on 16 vCPUs (Intel Xeon).", "HSE06 DFPT permittivity and Born charges with their ground state (12 atoms, 36 k-points, spin-polarised): 35 min on 32 vCPUs (Intel Xeon).", "PBEsol+U single point, 8 runs (12 atoms, spin-polarised): from 5 s (3×3×3 k-mesh, light settings) to 10 s (36 k-points) on 4 vCPUs (AMD EPYC), summing to 57 s.", "PBEsol+U single point (12 atoms, 150 k-points, spin-polarised): 21 s on 16 vCPUs (Intel Xeon).", "PBEsol+U search for the lowest filling of the orbitals, 2 runs (12 atoms, 8 k-points, spin-polarised, light settings): 4 to 5 s each on 4 vCPUs (AMD EPYC).", "PBEsol+U single point with band energies, 3 runs (12 atoms, 150 k-points, spin-polarised): from 11 s (bands at 45 k-points) to 44 s (bands at 246 k-points) on 16 vCPUs, summing to 72 s.", "HSE06 DFPT permittivity and Born charges with their ground state (12 atoms, 120 k-points, further k-points of its own for the field's response, spin-polarised): 3.8 h on 32 vCPUs (AMD EPYC).", "Together these used 140 vCPU-hours."]}}